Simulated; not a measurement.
{"material": "amorphous SiO₂/largely crystalline HfO₂ with an oxide layer of 50% Nd and 50% U, at 3.6×10¹⁴ cations/cm²", "family": "thinner and thicker dipole layers between amorphous silica and largely crystalline hafnia", "design": {"dopant": "U", "codopant": "Nd", "share": 50, "cations": 4}, "added_cations_1e14_per_cm2": {"Nd": 1.81, "U": 1.81}, "method": "Learned potentials made this structure. NEP89 quenched the two films, and PET-MAD relaxed them, and then, with every mass set to 25 u, melted the middle of the stack at 5000 K, held it at 3200 K for 4.5 ps, cooled it to 1400 K in 9 ps and then to 100 K, and relaxed it. r²SCAN in our DFT code at 500 eV (PAW, Γ point, dipole correction) then relaxed it for up to 12 steps, towards 0.12 eV/Å. Atoms tagged 0 stayed where the potentials put them, and those tagged 2 moved as one body. The undoped stacks' and crystalline oxides' values were calculated beforehand in our DFT code, with the same PAW files. A threshold shift is the vacuum step of a blank, which is the same stack with a layer of HfO₂, less this stack's. The learned potential is poor for open 4f shells, so it melted La in place of Nd, and only the DFT relaxation tells the two apart. There Nd is trivalent, with its 4f electrons held in the core, so their levels are left out of the gap. The blank's layer has as many cations as this one. What HSE06 adds to the blank is taken from a blank with eight. No cell was tested for whether bonds still join the silica to the hafnia.", "check_against_measurements": "At this dose the method failed its check. With La, Al and Y, mean shifts from the blank were 0.165 V off, where predicting no shift gives 0.166, though the three came out in the measured order. From the stack with no layer, which wasn't the check's zero, they were 0.05 V off. The measured values were interpolated or scaled from other doses, and the other elements and quantities are unchecked at this one. No measured shift was compared for Nd. No measured shift was compared for U.", "limits": "There is no silicon channel, gate metal or fixed charge, and the layer was put at the interface by hand. The potentials have no explicit long-range electrostatics. PET-MAD's energies favour large dipoles more than r²SCAN's do, so it probably exaggerates differences between layers. The slab's free faces can set its gap. The melt's height is fixed by an assumed volume for each oxide, which the added thickness mostly repeats.", "note": "This is one small glass. Its step scatters from glass to glass by 0.6 to 1.2 V, depending on the layer, so only the mean of many is a prediction. A state's shares are as our DFT code divides it among the atoms, and another division would give other shares.", "caution": "Some of these results are doubtful; see the notes after them.", "zero_of_the_shifts": "The blank only adds HfO₂ to HfO₂, which should shift nothing, yet its vacuum step lies 0.21 ± 0.05 V from that of the stack with no layer, for an unknown cause. So the zero of these shifts is unsure by about that much, and those from the blank were mostly more negative than the measured ones.", "threshold_shift_of_all_cells_V": {"mean": -0.228, "standard_error": 0.063, "cells": 125, "mean_from_the_stack_with_no_layer": -0.016}, "r2SCAN": {"vacuum_step_hafnia_less_silica_eV": -0.44, "slab_gap_eV": 0.749, "highest_filled_state_shares": {"Si": 0.0, "O": 0.96, "Hf": 0.04, "U": 0.0, "Nd": 0.0}, "lowest_empty_state_shares": {"Si": 0.0, "O": 0.12, "Hf": 0.01, "U": 0.87, "Nd": 0.0}, "threshold_shift_V": -1.216, "largest_force_left_eV_per_angstrom": 0.115, "dopants": {"Nd": {"effective_coordination_number": 5.32, "oxygen_bond_angstrom": 2.42, "share_of_its_oxygens_on_Si": 0.0, "share_of_its_oxygens_on_Hf": 1.0}, "U": {"effective_coordination_number": 4.04, "oxygen_bond_angstrom": 2.002, "share_of_its_oxygens_on_Si": 0.18, "share_of_its_oxygens_on_Hf": 0.73}}, "Si_O_Si_bridges": 44, "oxygens_on_one_Si": 8, "O_O_bonds": 0}, "structure_from_the_learned_potentials": {"cell_angstrom": [10.5, 10.5, 28.0], "elements": "Si O O Si O O Si O O O O O O O O O O O Si Si O Si O O O O Si Si O O Si O O Si Si O Si O Si Si O O O O Si Si O O O O O O O Si Si O O O Si Si Si O O Si O O O Si O O O Si O O O O Hf O O O O Hf O O O O Hf O O O O O O Hf O Hf O O Hf O O O O Hf Hf Hf Hf Hf O Hf Hf Hf Hf O Hf Hf Hf O Hf O O O O Hf O Hf O O O O O O O O O O Hf O O Hf O Hf O O O U O O Nd O O O Nd O O U O", "tags": "0010011010001101100100001001101110110010011110000110110111001001011101011112112111121122221212222122122211212111212211221112211122121222112221121111111111111", "positions_angstrom": [[9.808, 4.388, 5.942], [6.827, 3.411, 7.735], [0.073, 5.684, 9.767], [0.954, 9.727, 6.389], [6.502, 7.398, 5.393], [4.886, 6.837, 9.858], [2.97, 4.474, 9.109], [2.878, 5.903, 8.297], [8.467, 7.67, 9.711], [0.759, 0.532, 5.403], [5.803, 4.938, 5.945], [9.678, 7.114, 7.397], [7.202, 5.603, 14.258], [4.42, 0.771, 11.652], [9.866, 4.404, 7.556], [2.978, 8.378, 9.122], [7.904, 1.509, 11.452], [4.779, 7.23, 7.23], [6.358, 0.833, 6.377], [7.825, 0.11, 10.658], [8.28, 4.0, 5.547], [10.03, 7.358, 5.834], [0.396, 3.266, 5.449], [7.738, 0.859, 7.276], [6.132, 4.614, 10.077], [0.888, 8.255, 5.708], [6.811, 3.658, 6.139], [9.498, 8.291, 10.799], [2.399, 9.714, 11.461], [4.859, 0.7, 7.093], [10.452, 4.224, 9.073], [1.966, 7.08, 11.102], [7.81, 3.968, 12.174], [3.263, 0.778, 7.527], [5.81, 3.467, 8.992], [5.296, 5.703, 12.353], [3.914, 7.117, 8.573], [10.159, 9.804, 7.411], [4.984, 0.762, 10.135], [6.037, 6.415, 6.588], [4.265, 3.652, 8.554], [2.113, 1.791, 12.472], [5.841, 2.062, 9.745], [1.533, 3.71, 9.029], [4.963, 5.504, 10.796], [0.844, 1.93, 6.254], [7.196, 6.24, 7.747], [6.655, 10.052, 5.396], [10.175, 5.834, 5.267], [3.183, 10.46, 13.943], [9.948, 2.561, 12.62], [2.39, 1.992, 6.817], [0.378, 8.841, 10.102], [2.982, 0.451, 12.348], [7.415, 8.677, 5.79], [8.572, 9.428, 11.554], [9.471, 3.323, 10.067], [3.624, 0.707, 9.16], [9.21, 0.554, 7.923], [8.287, 7.394, 8.165], [8.823, 2.852, 11.514], [6.299, 2.237, 5.532], [8.869, 8.301, 5.146], [1.974, 8.552, 10.417], [10.222, 1.77, 7.453], [5.568, 2.519, 17.172], [6.292, 10.213, 10.216], [7.14, 4.072, 13.637], [7.6, 8.695, 7.432], [8.901, 0.31, 9.46], [2.43, 9.941, 7.057], [0.652, 6.129, 11.233], [6.205, 0.242, 19.032], [1.066, 4.835, 12.039], [1.56, 2.554, 15.146], [6.387, 9.008, 22.843], [8.976, 5.232, 15.527], [3.089, 5.304, 18.923], [2.889, 9.01, 22.845], [6.129, 0.281, 14.743], [7.963, 9.011, 17.551], [1.87, 0.712, 15.607], [4.906, 7.945, 18.262], [4.634, 6.605, 20.84], [0.32, 10.076, 15.357], [8.102, 0.899, 16.416], [4.632, 2.607, 22.417], [9.885, 6.569, 22.802], [1.135, 9.33, 21.032], [2.885, 3.756, 22.854], [1.242, 7.89, 13.703], [6.383, 1.314, 22.788], [3.813, 0.167, 16.553], [2.886, 10.445, 21.311], [1.128, 1.359, 20.832], [6.387, 10.445, 21.315], [4.631, 1.354, 20.831], [1.659, 8.261, 17.805], [9.887, 10.449, 21.318], [9.887, 9.012, 22.849], [10.042, 4.962, 19.291], [4.636, 9.328, 21.026], [8.136, 1.358, 20.835], [4.637, 7.861, 22.421], [1.173, 9.934, 18.651], [8.312, 4.447, 18.584], [1.133, 2.607, 22.422], [8.082, 0.591, 18.429], [6.38, 3.756, 22.844], [3.256, 7.03, 17.747], [6.677, 7.548, 17.516], [1.078, 3.322, 13.31], [8.138, 7.861, 22.422], [6.345, 4.915, 19.167], [6.384, 5.196, 21.321], [2.884, 5.196, 21.327], [4.731, 4.242, 18.233], [1.694, 5.755, 16.654], [1.136, 7.863, 22.427], [9.884, 1.316, 22.792], [4.68, 5.563, 16.73], [0.181, 4.955, 14.489], [3.01, 10.343, 19.243], [9.886, 5.199, 21.328], [8.139, 6.607, 20.84], [4.675, 9.456, 15.035], [9.809, 10.363, 19.184], [8.168, 2.542, 18.485], [8.136, 4.081, 21.034], [8.14, 9.33, 21.029], [9.655, 4.114, 16.978], [2.886, 6.568, 22.798], [9.703, 7.156, 15.584], [2.881, 1.314, 22.782], [1.135, 4.082, 21.04], [6.389, 6.565, 22.792], [4.413, 0.983, 18.394], [4.747, 8.048, 13.546], [4.631, 4.078, 21.029], [8.134, 2.61, 22.422], [9.883, 3.758, 22.854], [6.639, 2.026, 15.55], [3.42, 2.708, 18.542], [1.132, 6.61, 20.844], [5.77, 3.342, 14.098], [4.904, 6.259, 14.374], [3.424, 7.746, 15.762], [3.506, 4.757, 10.632], [8.717, 9.373, 15.278], [8.121, 3.338, 14.784], [7.714, 5.843, 17.136], [9.932, 7.091, 11.809], [1.136, 3.637, 18.189], [3.12, 5.556, 14.172], [6.183, 8.014, 15.663], [1.33, 6.796, 15.094], [1.285, 1.044, 17.512]]}, "structure_after_r2SCAN": {"cell_angstrom": [10.5, 10.5, 28.0], "elements": "Si O O Si O O Si O O O O O O O O O O O Si Si O Si O O O O Si Si O O Si O O Si Si O Si O Si Si O O O O Si Si O O O O O O O Si Si O O O Si Si Si O O Si O O O Si O O O Si O O O O Hf O O O O Hf O O O O Hf O O O O O O Hf O Hf O O Hf O O O O Hf Hf Hf Hf Hf O Hf Hf Hf Hf O Hf Hf Hf O Hf O O O O Hf O Hf O O O O O O O O O O Hf O O Hf O Hf O O O U O O Nd O O O Nd O O U O", "tags": "0010011010001101100100001001101110110010011110000110110111001001011101011112112111121122221212222122122211212111212211221112211122121222112221121111111111111", "positions_angstrom": [[9.808, 4.388, 5.942], [6.827, 3.411, 7.735], [0.058, 5.688, 9.732], [0.954, 9.727, 6.389], [6.502, 7.398, 5.393], [4.886, 6.842, 9.855], [2.977, 4.477, 9.106], [2.878, 5.903, 8.297], [8.468, 7.667, 9.714], [0.759, 0.532, 5.403], [5.803, 4.938, 5.945], [9.678, 7.114, 7.397], [7.259, 5.606, 14.149], [4.471, 0.789, 11.616], [9.866, 4.404, 7.556], [2.985, 8.384, 9.097], [7.962, 1.494, 11.47], [4.779, 7.23, 7.23], [6.358, 0.833, 6.377], [7.853, 0.101, 10.662], [8.28, 4.0, 5.547], [10.03, 7.358, 5.834], [0.396, 3.266, 5.449], [7.738, 0.859, 7.276], [6.144, 4.616, 10.059], [0.888, 8.255, 5.708], [6.811, 3.658, 6.139], [9.509, 8.276, 10.798], [2.434, 9.715, 11.413], [4.859, 0.7, 7.093], [10.47, 4.217, 9.057], [1.976, 7.07, 11.051], [7.914, 3.992, 12.08], [3.263, 0.778, 7.527], [5.812, 3.467, 8.984], [5.34, 5.694, 12.324], [3.914, 7.117, 8.573], [10.159, 9.804, 7.411], [5.024, 0.758, 10.103], [6.037, 6.415, 6.588], [4.265, 3.652, 8.554], [2.162, 1.748, 12.496], [5.877, 2.059, 9.724], [1.548, 3.71, 9.011], [4.977, 5.503, 10.774], [0.844, 1.93, 6.254], [7.196, 6.24, 7.747], [6.655, 10.052, 5.396], [10.175, 5.834, 5.267], [3.34, 10.431, 13.862], [10.027, 2.545, 12.598], [2.39, 1.992, 6.817], [0.38, 8.839, 10.1], [3.049, 0.427, 12.3], [7.415, 8.677, 5.79], [8.595, 9.416, 11.562], [9.528, 3.269, 10.028], [3.643, 0.71, 9.154], [9.21, 0.554, 7.923], [8.287, 7.394, 8.165], [8.902, 2.831, 11.485], [6.299, 2.237, 5.532], [8.869, 8.301, 5.146], [1.981, 8.549, 10.388], [10.222, 1.77, 7.453], [5.808, 2.52, 17.019], [6.327, 10.208, 10.2], [7.22, 4.073, 13.534], [7.6, 8.695, 7.432], [8.918, 0.3, 9.46], [2.43, 9.941, 7.057], [0.666, 6.118, 11.188], [6.477, 0.206, 18.813], [1.104, 4.786, 11.918], [1.703, 2.68, 15.128], [6.67, 8.934, 22.608], [9.113, 5.285, 15.348], [3.318, 5.278, 18.724], [3.171, 8.937, 22.61], [6.404, 0.228, 14.611], [8.197, 9.032, 17.324], [2.055, 0.798, 15.472], [5.132, 7.946, 18.064], [4.916, 6.531, 20.605], [0.526, 10.149, 15.204], [8.367, 0.929, 16.24], [4.914, 2.533, 22.182], [10.168, 6.495, 22.566], [1.418, 9.256, 20.796], [3.168, 3.682, 22.619], [1.432, 7.924, 13.598], [6.666, 1.24, 22.552], [4.031, 0.207, 16.392], [3.168, 10.371, 21.076], [1.41, 1.286, 20.596], [6.67, 10.372, 21.079], [4.914, 1.281, 20.596], [1.903, 8.273, 17.529], [10.169, 10.375, 21.082], [10.17, 8.939, 22.614], [10.348, 4.878, 19.056], [4.919, 9.254, 20.79], [8.418, 1.284, 20.6], [4.92, 7.787, 22.186], [1.435, 9.931, 18.448], [8.585, 4.445, 18.379], [1.416, 2.533, 22.186], [8.35, 0.608, 18.278], [6.663, 3.682, 22.609], [3.487, 7.017, 17.612], [6.923, 7.574, 17.364], [1.162, 3.343, 13.256], [8.421, 7.788, 22.187], [6.602, 4.903, 18.936], [6.666, 5.122, 21.085], [3.167, 5.123, 21.092], [4.969, 4.219, 18.065], [1.896, 5.761, 16.534], [1.419, 7.79, 22.191], [10.166, 1.243, 22.557], [4.882, 5.556, 16.539], [0.371, 5.06, 14.355], [3.292, 10.276, 19.013], [10.168, 5.125, 21.093], [8.421, 6.534, 20.604], [4.872, 9.524, 14.937], [10.068, 10.317, 18.953], [8.375, 2.554, 18.266], [8.419, 4.008, 20.799], [8.422, 9.256, 20.794], [9.853, 4.15, 16.734], [3.168, 6.494, 22.562], [9.848, 7.237, 15.375], [3.164, 1.24, 22.547], [1.417, 4.009, 20.804], [6.671, 6.492, 22.557], [4.671, 0.996, 18.282], [4.942, 8.094, 13.404], [4.914, 4.005, 20.794], [8.416, 2.536, 22.186], [10.166, 3.684, 22.618], [6.868, 2.004, 15.421], [3.652, 2.703, 18.372], [1.414, 6.536, 20.608], [5.914, 3.236, 13.961], [5.037, 6.365, 14.316], [3.669, 7.749, 15.596], [3.524, 4.754, 10.627], [8.891, 9.444, 15.129], [8.263, 3.397, 14.66], [7.958, 5.9, 16.968], [9.957, 7.072, 11.802], [1.41, 3.672, 17.872], [3.266, 5.622, 14.089], [6.371, 8.007, 15.501], [1.48, 6.864, 15.018], [1.534, 1.097, 17.378]]}, "notes_on_the_results": {"known_limit": "Where our DFT code holds a lanthanide's 4f shell in the core, it uses pslibrary's PAW files with an added f projector. That projector was set by agreement with VASP, so a repeat in VASP isn't wholly independent. "}, "run_times": ["melt and quench of 2 cells with the learned potential PET-MAD, 64 runs (157 atoms): 1,991 to 5,179 s each on 4 vCPUs (AMD EPYC, Intel Xeon).", "r²SCAN relaxation in our DFT code, 126 runs (157 atoms): 367 to 2,082 s each on 16 vCPUs (AMD EPYC, Intel Xeon).", "HSE06 single point in our DFT code, 4 runs (157 atoms): 545 to 947 s each on 16 vCPUs (AMD EPYC)."]}